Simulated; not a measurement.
{"material": "amorphous Ge₅₀As₁₄Te₂₆Se₁₀", "family": "selector and phase-change alloys", "design": {"base": "Ge", "second": "Te", "second_percent": 26, "third": "As", "third_percent": 14, "fourth": "Se", "fourth_percent": 10}, "nominal_atomic_percent": {"As": 14.0, "Ge": 50.0, "Se": 10.0, "Te": 26.0}, "method": "One cell of this glass, which learned potentials quenched from the melt and DFT then relaxed. One cell's values scatter about the glass's. The melts were cooled under a load, which was chosen to bring six trial glasses near their measured densities. So fast a quench leaves more disorder than a real glass has, and the composition may really crystallise or unmix. VASP then calculated the cells in r²SCAN+rVV10 at one k-point, without spin. A cell counts as relaxed if no force is over 0.15 eV/Å. A learned potential proposes how the ions follow a strain or a field, and directions in which it slides are pinned. That can leave one cell's modulus a fifth too high. The moduli are Voigt's averages, an upper bound. Neighbours are counted within 0.4 Å of the sum of their covalent radii but not across four-membered rings, and their means are over the atoms. The mean bond length averages each kind of bond's median. The formation energy is from the elements' crystals and molecules, whose runs had their own cutoff and k-meshes, with no correction. The electrons' responses are plain r²SCAN's. The spectrum is of independent electrons on a finer mesh, with the empty bands raised by HSE06's shift. Tauc's line is fitted where α is 100,000 to 400,000 per cm. The index is at 1550 nm, from that spectrum alone. The index leaves out the defects' absorption, below the Tauc gap or under 0.25 eV in r²SCAN. A nearly gapless cell's index can be a fifth from the others'.", "check_against_measurements": {"summary": "Against measurements on chalcogenide films and glasses, this method's mean error, and its root-mean-square error in a change, were: density 3% low and 4% (32 cases, and 1 with no value); Young's modulus 14% low and 20% (32 cases); index 7% high and 11% (18 cases); dielectric constant κ 4% high and 24% (8 cases, and 2 with no value); Tauc gap 22% low and 29% (27 cases). Over amorphous materials of all sorts, they were 1% high and 2% for 50 bond lengths, and 1% high and 13% for 53 coordination numbers. Between like materials the Tauc gap did no better than predicting no change. There were too few cases to judge dielectric constant κ. No formation energy or thermal conductivity was compared.", "properties": {"density": {"bar": "met", "least_change_taken_as_resolved": "10%"}, "Young's modulus": {"bar": "missed, with an error in a change of 20%, against a bar of 13% and 44% for predicting no change", "least_change_taken_as_resolved": "22%"}, "refractive index": {"bar": "missed, with an error in a change of 11%, against a bar of 3.5% and 22% for predicting no change", "least_change_taken_as_resolved": "13%"}, "mean bond length": {"bar": "missed, with an error in a change of 2.7% among films, against a bar of 2% and 22% for predicting no change", "least_change_taken_as_resolved": "4%"}, "mean coordination number": {"bar": "missed, with an error in a change of 13% (15% among films), against a bar of 10% and 69% for predicting no change", "least_change_taken_as_resolved": "17%"}}, "failed": {"Tauc gap, between like materials": "an error in a change of 29%, against a bar of 9% and 24% for predicting no change"}}, "atoms_in_the_cell": {"As": 14, "Ge": 50, "Se": 10, "Te": 26}, "density_g_per_cm3": 5.131, "youngs_modulus_gpa": 35.893, "mean_coordination": 3.12, "mean_bond_length_angstrom": 2.55, "formation_energy_ev_per_atom": 0.045, "static_dielectric_constant": 24.888, "refractive_index": 4.369, "tauc_gap_ev": 0.604, "bulk_modulus_gpa": 23.04, "shear_modulus_gpa": 14.469, "electronic_dielectric_constant": 15.239, "hse06_gap_between_levels_at_gamma_ev": 0.837, "failures": [], "structure_from_the_learned_potential": {"cubic_cell_side_angstrom": 14.179, "positions_angstrom": {"As": [[9.689, 4.514, 6.557], [1.74, 12.805, 2.343], [8.108, 12.701, 0.842], [6.033, 8.212, 10.471], [9.512, 6.82, 7.45], [8.741, 13.668, 9.172], [12.363, 8.123, 2.112], [12.64, 4.844, 9.277], [0.356, 9.08, 2.827], [9.808, 6.981, 0.676], [9.65, 4.305, 12.187], [12.935, 8.821, 7.912], [4.431, 9.287, 13.371], [0.244, 13.04, 4.334]], "Ge": [[1.736, 0.267, 14.171], [3.585, 5.507, 7.241], [10.734, 3.493, 10.156], [9.08, 6.526, 11.361], [7.776, 6.766, 9.293], [2.211, 2.358, 9.591], [11.961, 9.775, 5.842], [10.987, 8.029, 11.076], [8.575, 9.89, 2.748], [0.575, 10.672, 13.199], [7.002, 10.399, 11.2], [4.336, 11.68, 0.008], [13.159, 0.774, 8.765], [7.512, 11.523, 9.022], [9.878, 11.087, 6.236], [7.885, 7.23, 13.322], [0.468, 10.702, 8.689], [3.772, 12.154, 3.883], [11.259, 5.468, 13.584], [7.638, 1.129, 5.086], [7.839, 9.66, 13.403], [5.886, 3.912, 0.697], [0.664, 4.823, 3.934], [9.15, 5.549, 2.492], [10.75, 10.493, 10.824], [2.998, 3.636, 13.074], [6.641, 0.287, 1.512], [12.114, 4.216, 6.969], [0.178, 11.094, 1.489], [5.386, 3.664, 7.607], [13.046, 5.88, 5.323], [6.11, 1.718, 13.754], [10.906, 10.071, 1.807], [11.56, 7.766, 4.442], [7.415, 3.818, 2.575], [14.07, 10.586, 4.753], [8.838, 3.16, 8.449], [12.5, 4.128, 1.042], [7.529, 1.06, 7.69], [0.407, 7.441, 6.692], [7.97, 13.019, 12.496], [5.737, 6.124, 13.858], [2.23, 9.033, 9.598], [13.877, 1.351, 12.714], [2.715, 2.022, 5.518], [13.206, 1.988, 6.49], [6.715, 10.697, 1.193], [11.485, 7.015, 8.942], [4.621, 9.107, 8.7], [10.292, 13.252, 7.301]], "Se": [[12.591, 1.817, 0.588], [8.822, 9.816, 7.955], [2.175, 12.413, 12.759], [12.473, 12.724, 8.082], [1.288, 3.111, 7.356], [1.092, 0.197, 9.735], [7.781, 1.282, 12.186], [6.969, 4.444, 9.477], [5.507, 12.228, 11.976], [8.343, 11.525, 4.486]], "Te": [[0.637, 3.743, 11.935], [13.25, 11.42, 11.174], [12.929, 7.165, 12.555], [0.512, 2.211, 3.871], [1.917, 9.596, 6.159], [10.506, 0.97, 5.583], [4.252, 5.558, 11.784], [2.354, 13.403, 5.98], [1.618, 6.534, 8.921], [5.038, 1.278, 8.659], [3.867, 1.234, 12.411], [8.788, 1.699, 2.087], [10.274, 10.67, 13.477], [4.952, 0.381, 3.485], [2.976, 5.788, 4.653], [12.14, 12.356, 2.146], [8.801, 7.552, 4.228], [11.225, 4.165, 3.347], [3.44, 3.662, 1.471], [0.503, 5.473, 1.391], [6.546, 3.692, 5.065], [11.642, 1.149, 11.001], [5.315, 7.482, 6.763], [4.4, 7.701, 1.272], [2.064, 8.565, 12.381], [5.127, 11.562, 7.938]]}}, "structure_relaxed_by_dft": {"cubic_cell_side_angstrom": 14.168, "positions_angstrom": {"As": [[9.951, 4.46, 6.562], [1.349, 12.998, 2.278], [8.254, 12.727, 0.791], [6.108, 8.246, 10.581], [9.646, 6.799, 7.164], [8.792, 13.656, 9.109], [12.343, 7.963, 2.4], [12.721, 4.89, 9.279], [0.34, 9.081, 2.846], [9.697, 6.986, 0.729], [9.631, 4.285, 12.187], [12.939, 8.903, 7.991], [4.41, 9.291, 13.493], [0.119, 13.025, 4.45]], "Ge": [[1.722, 0.372, 14.083], [3.442, 5.441, 7.192], [10.823, 3.514, 10.193], [8.976, 6.446, 11.258], [7.757, 6.798, 9.089], [2.371, 2.365, 9.5], [11.993, 9.582, 5.815], [10.899, 7.964, 10.998], [8.345, 9.749, 2.881], [0.42, 10.795, 13.235], [7.066, 10.45, 11.231], [4.528, 11.594, 0.319], [13.29, 0.886, 8.762], [7.504, 11.552, 9.017], [9.969, 11.013, 6.241], [7.853, 7.183, 13.278], [0.475, 10.72, 8.779], [3.562, 12.192, 3.339], [11.166, 5.487, 13.636], [7.851, 0.915, 5.024], [7.96, 9.611, 13.369], [5.747, 3.83, 0.602], [0.802, 4.903, 3.947], [8.906, 5.631, 2.558], [10.626, 10.44, 10.903], [2.994, 3.65, 12.886], [6.634, 0.252, 1.383], [12.402, 4.208, 6.925], [14.123, 11.119, 1.541], [5.381, 3.744, 7.33], [13.339, 6.01, 5.46], [6.092, 1.677, 13.613], [10.758, 9.789, 2.053], [11.369, 7.434, 4.722], [7.331, 3.771, 2.434], [14.087, 10.523, 4.827], [8.97, 3.163, 8.464], [12.37, 4.218, 1.178], [7.669, 1.115, 7.597], [0.509, 7.536, 6.916], [8.047, 13.019, 12.45], [5.71, 6.107, 13.874], [2.176, 9.074, 9.827], [13.826, 1.495, 12.809], [2.829, 2.028, 5.369], [13.398, 1.944, 6.391], [6.862, 10.727, 1.077], [11.487, 6.997, 8.852], [4.556, 9.14, 8.957], [10.368, 13.227, 7.252]], "Se": [[12.497, 1.911, 0.661], [8.811, 9.809, 7.983], [2.091, 12.438, 12.822], [12.555, 12.811, 8.052], [1.417, 3.101, 7.294], [1.253, 0.201, 9.677], [7.795, 1.27, 12.057], [6.992, 4.426, 9.246], [5.547, 12.208, 12.16], [8.355, 11.502, 4.541]], "Te": [[0.614, 3.796, 11.825], [13.149, 11.479, 11.141], [12.81, 7.197, 12.567], [0.602, 2.287, 3.763], [2.041, 9.587, 6.196], [10.579, 0.963, 5.502], [4.311, 5.626, 11.702], [2.452, 13.38, 5.757], [1.534, 6.594, 9.187], [5.078, 1.26, 8.284], [3.87, 1.214, 12.241], [8.759, 1.712, 1.976], [10.383, 10.546, 13.615], [4.849, 0.378, 3.277], [3.21, 5.734, 4.518], [11.858, 12.167, 2.392], [7.789, 7.43, 4.097], [11.018, 4.25, 3.443], [3.28, 3.593, 1.304], [0.435, 5.544, 1.417], [7.029, 3.552, 5.073], [11.721, 1.142, 11.025], [5.245, 7.499, 7.022], [4.362, 7.667, 1.351], [1.992, 8.659, 12.569], [5.062, 11.6, 8.087]]}}, "run_times": ["melt and quench on a learned NEP in LAMMPS, and an anneal on PET-MAD-S 1.6, 6 runs (100 atoms): 1,113 to 1,326 s each on 4 vCPUs (AMD EPYC).", "r²SCAN+rVV10 relaxation in VASP, 6 runs (100 atoms): 490 to 1,081 s each on 16 vCPUs (AMD EPYC, Intel Xeon).", "r²SCAN response to a field in VASP, 3 runs (100 atoms): 1,694 to 3,841 s each on 16 vCPUs (AMD EPYC, Intel Xeon).", "r²SCAN+rVV10 force constants in VASP, 3 runs (100 atoms): 385 to 641 s each on 16 vCPUs (AMD EPYC, Intel Xeon).", "r²SCAN+rVV10 elastic constants in VASP, 6 runs (100 atoms): 614 to 962 s each on 16 vCPUs (AMD EPYC, Intel Xeon).", "HSE06 levels in VASP, 4 runs (100 atoms): 155 to 221 s each on 16 vCPUs (AMD EPYC, Intel Xeon).", "r²SCAN optical spectrum in VASP, 4 runs (100 atoms): 437 to 682 s each on 16 vCPUs (AMD EPYC).", "r²SCAN response to a field in VASP, with no result: 71 s on 16 vCPUs (Intel Xeon)."]}